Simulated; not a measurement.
{"formula": "Ag3In", "space_group": "I4/mmm", "property": "Bader charges", "method": {"name": "r²SCAN, with Bader's analysis of the density", "program": "our DFT code", "known_error": "In our tests on over 100 crystals, our DFT code's and VASP's mean charges of an element differed by 0.01 e in the median, and by about 0.3 e at most, in perchlorates, where our DFT code's match a calculation with all the electrons."}, "notes": ["A Bader charge is not an oxidation state: in a salt it's usually smaller, and in an alloy it also counts how the atoms share the space.", "Our own script averages the atoms' charges, and gives any maximum of the density on a bond between two like atoms of a non-metal or metalloid to those atoms.", "Electrons between the atoms, as in an electride, count as an atom's unless the density has a maximum there."], "caution": "The crystal's structure or ground state is in some doubt; see the notes after the results.", "structure": {"cell": {"a": 4.19, "c": 16.713}, "sites": [["Ag", "4c", 0, 0.5, 0], ["Ag", "4d", 0, 0.5, 0.25], ["Ag", "4e", 0, 0, 0.1236], ["In", "4e", 0, 0, 0.374]], "relaxed_in": "r²SCAN", "starting_structure": "a calculated one from the Alexandria database"}, "values": {"mean_charges_e": {"Ag": -0.15, "In": 0.44}, "mean_basin_volumes_Å3": {"Ag": 18.3, "In": 18.4}}, "ground_state": {"method": "r²SCAN", "program": "our DFT code", "energy_above_hull_meV_per_atom": 10, "magnetic_order": "none"}, "notes_on_the_results": {"notes": ["The remaining notes are on the crystal's structure and ground state.", "The crystal lies 10 meV per atom above another structure of this formula, one built by analogy with a form of Au₃In, in space group Pmmn."]}, "run_times": {"this_property": ["Our DFT code, r²SCAN single point with Bader charges (8 atoms, 576 k-points): 21 s on 4 vCPUs (Intel Xeon)."]}}